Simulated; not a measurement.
{"formula": "BaLaInO4", "space_group": "P2_1/c", "property": "band gap under pressure", "method": {"name": "r²SCAN, from cells of slightly less and more volume with the shape and atoms relaxed, at 0 K", "program": "dft", "known_error": "In our tests of r²SCAN on nine mostly stiff crystals without moments, the gap's dE/d ln V was on average 1.0 eV from the measured one and its dE/dP 7 meV per GPa, though a soft crystal's error per GPa can be many times that."}, "notes": ["The remaining notes are on the crystal's structure and ground state.", "The gap in r²SCAN is typically 20 to 30% too narrow, by our tests."], "caution": "Some of these results are doubtful; see the notes after them.", "values": {"gap_slope_with_pressure_meV_per_GPa": 52.1, "gap_slope_with_log_volume_eV": -5.68, "least_direct_gap_slope_with_log_volume_eV": null, "hydrostatic_bulk_modulus_GPa": 109}, "structure": {"cell": {"a": 9.178, "b": 6.134, "c": 8.33, "beta": 103.15}, "sites": [["Ba", "4e", 0.1443, 0.2494, 0.0277], ["La", "4e", 0.4506, 0.7482, 0.6094], ["In", "4e", 0.1657, 0.7463, 0.2931], ["O", "4e", 0.0116, 0.0122, 0.226], ["O", "4e", 0.1756, 0.6947, 0.0456], ["O", "4e", 0.3518, 0.0001, 0.8676], ["O", "4e", 0.3773, 0.5374, 0.8302]], "relaxed_in": "r²SCAN", "starting_structure": "a guess, made by putting other elements into another crystal's structure, and relaxing or resizing it with learned potentials"}, "ground_state": {"method": "r²SCAN", "program": "dft", "energy_above_hull_meV_per_atom": 0, "band_gap_eV": 3.41, "magnetic_order": "none"}, "notes_on_the_results": {"notes": ["With 2% less and more volume (steps of 0.02 in ln V), and the shape and atoms relaxed, the pressure changes by +2.30 and −2.06 GPa, which is a bulk modulus of 109 GPa. Each 1% of volume changes a by 0.28%, b by 0.33% and c by 0.40%, and the angles too.", "The r²SCAN gap changes by +109 meV when squeezed and by −118 meV when stretched, so dE/d ln V is −5.68 eV and dE/dP is 52.1 meV per GPa.", "The least direct gap changes by +102 meV when squeezed and by −137 meV when stretched. Those make no single slope. The squeezed side alone gives a dE/d ln V of −5.10 eV and the stretched side −6.86, and neither counts as a result.", "The remaining notes are on the crystal's structure and ground state.", "Learned potentials relaxed some other structures of this formula and put them higher, and DFT didn't calculate them, so one may still be lower."]}, "run_times": {"this_property": ["r²SCAN relaxation in a fixed cell, 9 runs (28 atoms, 90 k-points): from 21 s (2 steps) to 56 s (5 steps) on 16 vCPUs (AMD EPYC), summing to 5.8 min.", "r²SCAN single point with band energies, 3 runs (28 atoms, 24 k-points, bands at 35 k-points): 13 to 20 s each on 16 vCPUs (AMD EPYC), summing to 52 s.", "Together these used 1.8 vCPU-hours."]}}